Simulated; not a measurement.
{"series": "ZrO2 with 2 Sr on cation sites and 2 anion vacancies, in a cell of 32 formula units, as a (111) film", "what_changes": "the strain", "about": "These values are gathered from the members' own records, and the series may have further members that aren't given here. A pair of members is compared in the methods that have both. The methods disagree on it if two put it in opposite orders, each by more than any stated margin, and it's otherwise too close to tell if one is within that margin. Signs are counted likewise. A percentage is null where the mean size is within the margin. Agreement between methods doesn't show that they're right.", "quantities": [{"quantity": "the tetragonal (P4₂/nmc) phase's energy over that of the polar phase in the film's named orientation, in meV per formula unit", "methods_and_checks": ["DFT, from structures that the learned potential PET-MAD proposed. Each semilocal functional has its own relaxations, and any other method is a single point on those of r²SCAN+rVV10. A film is a bulk cell, strained from its own composition's stress-free polar phase. This phase takes its lowest orientation on that plane in r²SCAN+rVV10, while the polar one that it's set against isn't turned. The other methods mostly keep that orientation, which needn't be their lowest. The nearest checks against measurements follow, for r²SCAN+rVV10. The tetragonal phase's energy over the monoclinic's at 0 K, against the heats of that change in hot HfO2 and ZrO2: 28% too high on 2 values (mark 30%); the change is 98% off. This missed our marks. Whether the dopants with which one lab found a high remanent polarisation (Y, La, Sr, Ba, Nd, Sm and Er) favour polar over monoclinic HfO2, at 6.25%, more than those with a low one (Al, Ga, In, Mg, Co and Ni): 42 of 42 pairs go the right way. This met our marks. The order within either group wasn't tested. Which way HfO2's phases move with more Y, Sr, Ba, Mg or Ce, against experiment: 5 of 6 go the right way. This met our marks. The wrong one is Mg's."], "members": [{"member": "-2%", "note": "Its own record lists a doubt. Of the Hf and Zr that could have eight bonds in the tetragonal cell, fewer keep them in r²SCAN (22%) than in r²SCAN+rVV10 (71%). So that cell has distorted there, and part of the difference between the functionals is one of structure.", "PBEsol": -30.1, "LDA": -43.0, "HSE06": -25.0}, {"member": "0%", "r²SCAN": -4.0, "PBEsol": -10.5, "LDA": -28.2, "HSE06": -4.5}, {"member": "2%", "note": "No value, as the polar phase relaxed to a structure nearer to the tetragonal phase."}]}, {"quantity": "the best-oriented polar phase's energy over that of the polar phase in the film's named orientation, in meV per formula unit", "methods_and_checks": ["DFT, from structures that the learned potential PET-MAD proposed. Each semilocal functional has its own relaxations, and any other method is a single point on those of r²SCAN+rVV10. A film is a bulk cell, strained from its own composition's stress-free polar phase. This phase takes its lowest orientation on that plane in r²SCAN+rVV10, while the polar one that it's set against isn't turned. The other methods mostly keep that orientation, which needn't be their lowest. The nearest checks against measurements follow, for r²SCAN+rVV10. The tetragonal phase's energy over the monoclinic's at 0 K, against the heats of that change in hot HfO2 and ZrO2: 28% too high on 2 values (mark 30%); the change is 98% off. This missed our marks. Whether the dopants with which one lab found a high remanent polarisation (Y, La, Sr, Ba, Nd, Sm and Er) favour polar over monoclinic HfO2, at 6.25%, more than those with a low one (Al, Ga, In, Mg, Co and Ni): 42 of 42 pairs go the right way. This met our marks. The order within either group wasn't tested. Which way HfO2's phases move with more Y, Sr, Ba, Mg or Ce, against experiment: 5 of 6 go the right way. This met our marks. The wrong one is Mg's."], "members": [{"member": "-2%", "r²SCAN+rVV10": 0.0, "r²SCAN": 0.0, "PBEsol": 0.0, "LDA": 0.0, "HSE06": 0.0}, {"member": "0%", "r²SCAN+rVV10": 0.0, "r²SCAN": 0.0, "PBEsol": 0.0, "LDA": 0.0, "HSE06": 0.0}, {"member": "2%", "note": "No value, as the polar phase relaxed to a structure nearer to the tetragonal phase."}], "agreement": {"margin": 2.0, "all methods": {"on_each_member's_sign": {"agree": 0, "disagree": 0, "too_close_to_tell": 2}, "on_each_pair's_order": {"agree": 0, "disagree": 0, "too_close_to_tell": 1}}, "r²SCAN against r²SCAN+rVV10": {"on_each_member's_sign": {"agree": 0, "disagree": 0, "too_close_to_tell": 2}, "on_each_pair's_order": {"agree": 0, "disagree": 0, "too_close_to_tell": 1}, "mean_difference": 0.0, "mean_absolute_difference_as_percent_of_the_mean_size": null, "mean_absolute_difference_in_changes_between_members_as_percent_of_their_mean_size": null}, "PBEsol against r²SCAN+rVV10": {"on_each_member's_sign": {"agree": 0, "disagree": 0, "too_close_to_tell": 2}, "on_each_pair's_order": {"agree": 0, "disagree": 0, "too_close_to_tell": 1}, "mean_difference": 0.0, "mean_absolute_difference_as_percent_of_the_mean_size": null, "mean_absolute_difference_in_changes_between_members_as_percent_of_their_mean_size": null}, "LDA against r²SCAN+rVV10": {"on_each_member's_sign": {"agree": 0, "disagree": 0, "too_close_to_tell": 2}, "on_each_pair's_order": {"agree": 0, "disagree": 0, "too_close_to_tell": 1}, "mean_difference": 0.0, "mean_absolute_difference_as_percent_of_the_mean_size": null, "mean_absolute_difference_in_changes_between_members_as_percent_of_their_mean_size": null}, "HSE06 against r²SCAN+rVV10": {"on_each_member's_sign": {"agree": 0, "disagree": 0, "too_close_to_tell": 2}, "on_each_pair's_order": {"agree": 0, "disagree": 0, "too_close_to_tell": 1}, "mean_difference": 0.0, "mean_absolute_difference_as_percent_of_the_mean_size": null, "mean_absolute_difference_in_changes_between_members_as_percent_of_their_mean_size": null}}}, {"quantity": "the polar phase's gap, in eV", "methods_and_checks": ["DFT, from structures that the learned potential PET-MAD proposed. Each semilocal functional has its own relaxations, and any other method is a single point on those of r²SCAN+rVV10. A film is a bulk cell, strained from its own composition's stress-free polar phase. The gap counts a defect's level. The nearest checks against measurements follow. The HSE06 gap, against a film of Hf0.5Zr0.5O2: 6% too high on 1 value (mark 10%). This met our marks."], "members": [{"member": "-2%", "r²SCAN+rVV10": 4.1, "r²SCAN": 4.13, "PBEsol": 3.64, "LDA": 3.76, "HSE06": 5.22}, {"member": "0%", "r²SCAN+rVV10": 3.94, "r²SCAN": 3.99, "PBEsol": 3.49, "LDA": 3.46, "HSE06": 5.04}, {"member": "2%", "note": "No value, as the polar phase relaxed to a structure nearer to the tetragonal phase."}], "agreement": {"margin": 0.03, "all methods": {"on_each_member's_sign": {"agree": 2, "disagree": 0}, "on_each_pair's_order": {"agree": 1, "disagree": 0}}, "r²SCAN against r²SCAN+rVV10": {"on_each_member's_sign": {"agree": 2, "disagree": 0}, "on_each_pair's_order": {"agree": 1, "disagree": 0}, "mean_difference": 0.04, "mean_absolute_difference_as_percent_of_the_mean_size": 1.0, "mean_absolute_difference_in_changes_between_members_as_percent_of_their_mean_size": 12.5}, "PBEsol against r²SCAN+rVV10": {"on_each_member's_sign": {"agree": 2, "disagree": 0}, "on_each_pair's_order": {"agree": 1, "disagree": 0}, "mean_difference": -0.455, "mean_absolute_difference_as_percent_of_the_mean_size": 11.3, "mean_absolute_difference_in_changes_between_members_as_percent_of_their_mean_size": 6.2}, "LDA against r²SCAN+rVV10": {"on_each_member's_sign": {"agree": 2, "disagree": 0}, "on_each_pair's_order": {"agree": 1, "disagree": 0}, "mean_difference": -0.41, "mean_absolute_difference_as_percent_of_the_mean_size": 10.2, "mean_absolute_difference_in_changes_between_members_as_percent_of_their_mean_size": 87.5}, "HSE06 against r²SCAN+rVV10": {"on_each_member's_sign": {"agree": 2, "disagree": 0}, "on_each_pair's_order": {"agree": 1, "disagree": 0}, "mean_difference": 1.11, "mean_absolute_difference_as_percent_of_the_mean_size": 27.6, "mean_absolute_difference_in_changes_between_members_as_percent_of_their_mean_size": 12.5}}}, {"quantity": "the barrier to uniform reversal across the cation planes, in meV per formula unit", "methods_and_checks": ["DFT, from structures that the learned potential PET-MAD proposed. Each semilocal functional has its own relaxations, and any other method is a single point on those of r²SCAN+rVV10. A film is a bulk cell, strained from its own composition's stress-free polar phase. A barrier is its top over the starting state, so it leaves out the larger climb from any lower structure on the way. Barriers have no measured values. The nearest checks against measurements follow, for r²SCAN+rVV10. The steepest slope of a uniform reversal's energy against its polarisation, on the route where it's least, against the coercive fields along c of (111) HfO2 films with Ce, Y or Zr: 7.7 times as large on 5 values (mark 50%). This missed our marks. Films switch by nuclei and moving walls."], "members": [{"member": "-2%", "r²SCAN+rVV10": 106.3, "r²SCAN": 117.3, "PBEsol": 111.3, "LDA": 119.1, "HSE06": 134.1}, {"member": "0%", "r²SCAN+rVV10": 120.0, "r²SCAN": 128.5, "PBEsol": 122.0, "LDA": 123.2, "HSE06": 144.1}, {"member": "2%", "note": "No value, as the polar phase relaxed to a structure nearer to the tetragonal phase."}], "agreement": {"margin": 2.0, "all methods": {"on_each_member's_sign": {"agree": 2, "disagree": 0}, "on_each_pair's_order": {"agree": 1, "disagree": 0}}, "r²SCAN against r²SCAN+rVV10": {"on_each_member's_sign": {"agree": 2, "disagree": 0}, "on_each_pair's_order": {"agree": 1, "disagree": 0}, "mean_difference": 9.75, "mean_absolute_difference_as_percent_of_the_mean_size": 8.6, "mean_absolute_difference_in_changes_between_members_as_percent_of_their_mean_size": 18.2}, "PBEsol against r²SCAN+rVV10": {"on_each_member's_sign": {"agree": 2, "disagree": 0}, "on_each_pair's_order": {"agree": 1, "disagree": 0}, "mean_difference": 3.5, "mean_absolute_difference_as_percent_of_the_mean_size": 3.1, "mean_absolute_difference_in_changes_between_members_as_percent_of_their_mean_size": 21.9}, "LDA against r²SCAN+rVV10": {"on_each_member's_sign": {"agree": 2, "disagree": 0}, "on_each_pair's_order": {"agree": 1, "disagree": 0}, "mean_difference": 8.0, "mean_absolute_difference_as_percent_of_the_mean_size": 7.1, "mean_absolute_difference_in_changes_between_members_as_percent_of_their_mean_size": 70.1}, "HSE06 against r²SCAN+rVV10": {"on_each_member's_sign": {"agree": 2, "disagree": 0}, "on_each_pair's_order": {"agree": 1, "disagree": 0}, "mean_difference": 25.9, "mean_absolute_difference_as_percent_of_the_mean_size": 22.9, "mean_absolute_difference_in_changes_between_members_as_percent_of_their_mean_size": 27.0}}}, {"quantity": "the barrier on the lowest free path found, in meV per formula unit", "methods_and_checks": ["DFT, from structures that the learned potential PET-MAD proposed. Each semilocal functional has its own relaxations, and any other method is a single point on those of r²SCAN+rVV10. A film is a bulk cell, strained from its own composition's stress-free polar phase. A barrier is its top over the starting state, so it leaves out the larger climb from any lower structure on the way. On a free path the rows of atoms needn't reverse in step, so its barrier depends on the cell's size. The main method is r²SCAN+rVV10. The other methods have only the saddle that is highest in the main one. Barriers have no measured values. The nearest checks against measurements follow, for r²SCAN+rVV10. The steepest slope of a uniform reversal's energy against its polarisation, on the route where it's least, against the coercive fields along c of (111) HfO2 films with Ce, Y or Zr: 7.7 times as large on 5 values (mark 50%). This missed our marks. Films switch by nuclei and moving walls."], "members": [{"member": "-2%", "note": "Not every route had a reversed state to search towards. Its own record lists a doubt. In PET-MAD the free path passes through a structure 26 meV per formula unit below both polar states. The barrier that is given counts from the start, and the climb out of that structure is larger.", "r²SCAN+rVV10": 20.8, "r²SCAN": 21.4, "PBEsol": 19.8, "LDA": 27.3, "HSE06": 23.8}, {"member": "0%", "note": "Not every route had a reversed state to search towards.", "r²SCAN+rVV10": 23.4, "r²SCAN": 28.6, "PBEsol": 25.7, "LDA": 24.5, "HSE06": 34.6}, {"member": "2%", "note": "No value, as the polar phase relaxed to a structure nearer to the tetragonal phase."}], "agreement": {"margin": 2.0, "all methods": {"on_each_member's_sign": {"agree": 2, "disagree": 0}, "on_each_pair's_order": {"agree": 0, "disagree": 1}}, "r²SCAN against r²SCAN+rVV10": {"on_each_member's_sign": {"agree": 2, "disagree": 0}, "on_each_pair's_order": {"agree": 1, "disagree": 0}, "mean_difference": 2.9, "mean_absolute_difference_as_percent_of_the_mean_size": 13.1, "mean_absolute_difference_in_changes_between_members_as_percent_of_their_mean_size": 176.9}, "PBEsol against r²SCAN+rVV10": {"on_each_member's_sign": {"agree": 2, "disagree": 0}, "on_each_pair's_order": {"agree": 1, "disagree": 0}, "mean_difference": 0.65, "mean_absolute_difference_as_percent_of_the_mean_size": 7.5, "mean_absolute_difference_in_changes_between_members_as_percent_of_their_mean_size": 126.9}, "LDA against r²SCAN+rVV10": {"on_each_member's_sign": {"agree": 2, "disagree": 0}, "on_each_pair's_order": {"agree": 0, "disagree": 1}, "mean_difference": 3.8, "mean_absolute_difference_as_percent_of_the_mean_size": 17.2, "mean_absolute_difference_in_changes_between_members_as_percent_of_their_mean_size": 207.7}, "HSE06 against r²SCAN+rVV10": {"on_each_member's_sign": {"agree": 2, "disagree": 0}, "on_each_pair's_order": {"agree": 1, "disagree": 0}, "mean_difference": 7.1, "mean_absolute_difference_as_percent_of_the_mean_size": 32.1, "mean_absolute_difference_in_changes_between_members_as_percent_of_their_mean_size": 315.4}}}, {"quantity": "the polarisation that reverses across the cation planes, in μC/cm²", "methods_and_checks": ["DFT, from structures that the learned potential PET-MAD proposed. Each semilocal functional has its own relaxations, and any other method is a single point on those of r²SCAN+rVV10. A film is a bulk cell, strained from its own composition's stress-free polar phase. The nearest checks against measurements follow, for r²SCAN+rVV10. The polarisation by the tetragonal route, against spontaneous ones inferred from Y-doped HfO2 films: 12% off on 3 values (mark 20%). This met our marks. That polarisation, against √3 times the remanent one of (111) HfO2 films with Ce, Y or Zr: 2.1 times as large on 5 values (mark 20%); the changes are 46% off; 2 of 2 go the right way. This missed our marks. A remanent value counts only the part of a film that is polar and switches."], "members": [{"member": "-2%", "r²SCAN+rVV10": 62.4, "r²SCAN": 63.8, "PBEsol": 63.4, "LDA": 69.2}, {"member": "0%", "r²SCAN+rVV10": 62.3, "r²SCAN": 63.5, "PBEsol": 62.5, "LDA": 62.7}, {"member": "2%", "note": "No value, as the polar phase relaxed to a structure nearer to the tetragonal phase."}], "agreement": {"margin": 0.3, "all methods": {"on_each_member's_sign": {"agree": 2, "disagree": 0}, "on_each_pair's_order": {"agree": 0, "disagree": 0, "too_close_to_tell": 1}}, "r²SCAN against r²SCAN+rVV10": {"on_each_member's_sign": {"agree": 2, "disagree": 0}, "on_each_pair's_order": {"agree": 0, "disagree": 0, "too_close_to_tell": 1}, "mean_difference": 1.3, "mean_absolute_difference_as_percent_of_the_mean_size": 2.1, "mean_absolute_difference_in_changes_between_members_as_percent_of_their_mean_size": null}, "PBEsol against r²SCAN+rVV10": {"on_each_member's_sign": {"agree": 2, "disagree": 0}, "on_each_pair's_order": {"agree": 0, "disagree": 0, "too_close_to_tell": 1}, "mean_difference": 0.6, "mean_absolute_difference_as_percent_of_the_mean_size": 1.0, "mean_absolute_difference_in_changes_between_members_as_percent_of_their_mean_size": null}, "LDA against r²SCAN+rVV10": {"on_each_member's_sign": {"agree": 2, "disagree": 0}, "on_each_pair's_order": {"agree": 0, "disagree": 0, "too_close_to_tell": 1}, "mean_difference": 3.6, "mean_absolute_difference_as_percent_of_the_mean_size": 5.8, "mean_absolute_difference_in_changes_between_members_as_percent_of_their_mean_size": null}}}]}